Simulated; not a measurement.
{"formula": "Tl3Mn2GeCl9", "space_group": "P-3m1", "property": "magnetic ordering temperature, exchange couplings and magnons", "method": {"name": "r²SCAN+U+rVV10 (U = 1.7 eV on Mn) fit to collinear orders' energies, with a classical Monte Carlo", "program": "The DFT code and UppASD 6.0.2", "known_error": "On oxides and fluorides with a U it was mostly too low, and came within a quarter of the measured ordering temperature for 7 of 9 in our first test but only 1 of 11 in a second, where it gave 0.1 to 2 times the measured one, and it was far too high for a ferromagnetic iodide."}, "notes": ["The couplings are from the energies of collinear orders, with the relaxed crystal held. 12 runs were made, in cells of up to 30 atoms. The k-meshes have 16 to 36 points.", "The Curie–Weiss temperature is much rougher than an ordering temperature, and can have the wrong sign where couplings compete.", "With the same couplings, quantum spins S would have mean-field and Curie–Weiss temperatures (S + 1)/S times as large as these classical ones.", "With a U the couplings and magnons may still be too strong. Classical spins order too low, which can hide that in the temperature.", "The values leave out spin–orbit coupling.", "The remaining notes are on the crystal's structure and ground state.", "In our tests on five chlorides and bromides, the gap in r²SCAN with a U was up to 1.5 eV too narrow.", "With spin–orbit coupling a gap in r²SCAN+U+rVV10 is usually too narrow, so it needn't be nearer the real one than the gap without.", "r²SCAN+U+rVV10 can choose the wrong magnetic order, or give one to a crystal that really has none."], "caution": "Some of these results are doubtful; see the notes after them.", "values": {"neel_temperature_K": null}, "structure": {"cell": {"a": 7.139, "c": 8.756}, "sites": [["Tl", "1a", 0, 0, 0], ["Tl", "2d", "1/3", "2/3", 0.3343], ["Mn", "2d", "1/3", "2/3", 0.8394], ["Ge", "1b", 0, 0, 0.5], ["Cl", "3e", 0.5, 0, 0], ["Cl", "6i", 0.1702, 0.8298, 0.6724]], "relaxed_in": "r²SCAN+U+rVV10 (U = 1.7 eV on Mn)", "starting_structure": "a calculated one from the Alexandria database"}, "ground_state": {"method": "r²SCAN+U+rVV10", "program": "dft", "energy_above_hull_meV_per_atom": 40, "magnetic_order": "antiferromagnetic"}, "notes_on_the_results": {"notes": ["The fit is too poor for any of the figures below to be given as a value. Such a misfit comes from couplings of more than two spins, from orbitals that are filled differently in different orders, or from longer couplings than could be fitted.", "They are fitted to E = −Σ J e·e over pairs of unit vectors, so a positive J favours parallel spins. There are 5 couplings, out to 8.8 Å, which take in those of longer bonds. Of the couplings, 4 are too small to tell from none, and taken as none. The fit misses the energies by 2.5 meV per spin, where those energies span 24 meV per spin. The spins are Mn 5.0 μB, by the orders' net moments.", "The chief couplings in meV, each with the first atom's number of such neighbours and how their spins lie: Mn–Mn −7.05 (3 at 4.99 Å, opposed).", "All of one atom's couplings add up to: Mn +21.2 meV. In such a sum each counts as positive where it favours this order. In the model, parallel spins lie 21 meV per spin above this order, with the structure held.", "In the model this order is stable against every small turn, so no spiral, canting or other order lies lower.", "In a classical Monte Carlo (UppASD) it orders at 30 K, against 82 K in mean field. In one direction its order has next to no stiffness, since its layers or chains are hardly coupled or since couplings cancel, and a lone layer or chain of such spins never quite orders. So the Monte Carlo's figure is only an estimate: the temperature at which the order spreads across the finite sample that was simulated, or across one of its layers. Whether and where the real crystal orders would depend on its anisotropy and on quantum fluctuations, which are left out. The Curie–Weiss temperature is −82 K for these classical spins.", "Magnons, by UppASD's linear spin-wave theory without anisotropy: their band is 8.5 meV wide, and long waves travel at 3.7 km/s in the fastest direction. The long waves' speed in the slowest direction couldn't be settled."]}, "run_times": {"this_property": ["r²SCAN+U+rVV10 single point, 2 runs (15 atoms, 36 k-points, spin-polarised): 46 to 56 s each on 4 vCPUs (Intel Xeon).", "r²SCAN+U+rVV10 single point, 10 runs (30 atoms, spin-polarised): from 14 s to 32 s (both of those: 18 k-points) on 16 vCPUs (Intel Xeon), summing to 3.1 min.", "UppASD, classical Heisenberg Monte Carlo temperature scan with the model's ground state and spin waves (2 spins and 3 couplings per cell, supercells of some thousands of spins): 24 s on 16 vCPUs (Intel Xeon).", "Together these used 62 vCPU-minutes."]}}